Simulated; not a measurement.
{"formula": "CoNiCuGa", "space_group": "F-43m", "property": "magnetic ordering temperature, exchange couplings and magnons", "method": {"name": "r²SCAN linear response, with a classical Monte Carlo", "program": "The DFT code and UppASD 6.0.2"}, "notes": ["The spins are turned slightly, with all the electrons free to relax, and the energy is mapped on E = −Σ J e·e over pairs of unit vectors, so a positive J favours parallel spins.", "The model leaves out anisotropy, which can hold a collinear order against a small gain.", "The Curie–Weiss temperature is much rougher than an ordering temperature, and can have the wrong sign where couplings compete.", "A coupling's neighbours are the number of such pairs that an atom of its first site has, on average.", "The remaining notes are on the crystal's structure and ground state.", "r²SCAN puts the magnetic metals Cr, Fe and Co too low in energy beside many of their compounds, so one that has been made can seem unstable, most of all where that element is among its competing phases.", "r²SCAN can give a metal moments that are too large, or that the real one lacks, and can choose the wrong order."], "caution": "Some of these results are doubtful; see the notes after them.", "values": {"neel_temperature_K": null, "mean_field_temperature_K": null, "curie_weiss_temperature_K": -285, "model_keeps_the_order": false, "magnon_bandwidth_meV": null, "mean_spins_with_what_they_induce_μB": {"Co": 1.42}, "chief_couplings": [{"pair": "Co–Co", "distance_Å": 4.03, "neighbours": 12, "spins": "half opposed", "J_meV": -2.64}, {"pair": "Co–Co", "distance_Å": 5.7, "neighbours": 6, "spins": "opposed", "J_meV": -6.55}, {"pair": "Co–Co", "distance_Å": 6.98, "neighbours": 6, "spins": "parallel", "J_meV": -1.6}, {"pair": "Co–Co", "distance_Å": 6.98, "neighbours": 18, "spins": "67% opposed", "J_meV": -0.32}, {"pair": "Co–Co", "distance_Å": 8.06, "neighbours": 6, "spins": "parallel", "J_meV": -0.84}, {"pair": "Co–Co", "distance_Å": 8.06, "neighbours": 6, "spins": "parallel", "J_meV": -0.53}, {"pair": "Co–Co", "distance_Å": 9.01, "neighbours": 12, "spins": "parallel", "J_meV": 1.05}, {"pair": "Co–Co", "distance_Å": 9.01, "neighbours": 12, "spins": "opposed", "J_meV": 0.57}, {"pair": "Co–Co", "distance_Å": 9.87, "neighbours": 6, "spins": "opposed", "J_meV": 0.74}, {"pair": "Co–Co", "distance_Å": 9.87, "neighbours": 2, "spins": "opposed", "J_meV": 0.33}]}, "structure": {"cell": {"a": 5.698}, "sites": [["Co", "4a", 0, 0, 0], ["Ni", "4b", 0.5, 0.5, 0.5], ["Cu", "4c", 0.25, 0.25, 0.25], ["Ga", "4d", 0.75, 0.75, 0.75]], "relaxed_in": "r²SCAN", "starting_structure": "a calculated one from the Alexandria database"}, "ground_state": {"method": "r²SCAN", "program": "dft", "energy_above_hull_meV_per_atom": 86, "magnetic_order": "antiferromagnetic"}, "notes_on_the_results": {"notes": ["In this calculation it is a metal.", "All of one atom's couplings add up to: Co +38.7 meV. In such a sum each counts as positive where it favours this order. The model fades them out between 12 and 24 Å, and each sum is of the faded ones, though the chief couplings are given whole. Couplings that aren't listed change these sums markedly. Pairs that the crystal's symmetry relates have different couplings in this order, which no Heisenberg model on a rigid lattice would give. The couplings are therefore averaged for all but the magnons, and then add up to: Co +27.6 meV. In the model, parallel spins lie 51 meV per spin above this order, with the structure held.", "Cooled in UppASD, the model ends in a spiral or canted state, 0.29 meV per spin below this order. That gain is 2.1% of the cooled state's energy. In that state the Co–Co pairs at 4.03 Å that are parallel in this order have a mean cosine of −0.33, and the Co–Co pairs at 4.03 Å that are opposed in this order have a mean cosine of +0.28.", "In a classical Monte Carlo (UppASD) the cooled state orders at 58 K, against 109 K in mean field. Since that state isn't the collinear order that was calculated, neither of its temperatures is given as a value. Couplings from small turns may not hold so far from the calculated order, so they suggest only that turning some spins would lower it. Many other orders have almost the same energy, and the order in which the simulated sample began may only be frozen in, so the Monte Carlo's figure is an upper bound.", "The response is on a k-mesh of 864 points, with a smearing of 0.1 eV.", "A metal's distant couplings converge slowly. In our test on 142 metals of up to 16 atoms, by the force theorem, a k-mesh 1.5 times as fine, with the couplings faded out by 36 Å, changed the mean-field temperature by a median 1%. It changed those stiffnesses and magnon speeds that we would give as values by a median 3%, and one in ten by over 14%, and it reversed the order's stability against small turns in 9 of the metals."]}, "run_times": {"this_property": ["r²SCAN single point (8 atoms, 196 k-points, spin-polarised, light settings): 12 s on 4 vCPUs (AMD EPYC).", "r²SCAN single point with exchange couplings (8 atoms, 864 k-points, spin-polarised): 11 min on 8 vCPUs (Intel Xeon).", "UppASD, classical Heisenberg Monte Carlo temperature scan with the model's ground state and spin waves (2 spins and 1,252 couplings per cell, supercells of some thousands of spins): 10 min on 4 vCPUs (AMD EPYC).", "Together these used 2.2 vCPU-hours."]}}